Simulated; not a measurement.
{"formula": "EuNi2P2", "space_group": "I4/mmm", "property": "magnetic moments under pressure", "method": {"name": "r²SCAN, from cells of slightly less and more volume with the shape and atoms relaxed, at 0 K", "program": "dft", "known_error": "In our tests of r²SCAN on three strongly magnetic metals, the net moment's fall with pressure was within 12% of the measured one in two of them, but three times too small in YFe₂, and in 29 crystals whose d ln m/d ln V was 1 or more, another meta-GGA found no magnetic order in half, and typically differed by a factor of two in the rest."}, "notes": ["The remaining notes are on the crystal's structure and ground state.", "r²SCAN puts Eu's filled 4f levels too high, which narrows the gap of a compound of divalent Eu or closes it, and its volume can be 5% too small.", "r²SCAN can choose the wrong magnetic order in a metal."], "values": {"log_moment_slope_with_log_volume": 0.06, "hydrostatic_bulk_modulus_GPa": 113}, "measured": ["Measured: bulk modulus 103 GPa (single crystal, single-crystal XRD in diamond anvil cell).", "Measured: bulk modulus 147.9 GPa (high-pressure powder XRD)."], "structure": {"cell": {"a": 3.928, "c": 9.483}, "sites": [["Eu", "2a", 0, 0, 0], ["Ni", "4d", 0, 0.5, 0.25], ["P", "4e", 0, 0, 0.3717]], "relaxed_in": "r²SCAN", "starting_structure": "a measured one from the Crystallography Open Database"}, "ground_state": {"method": "r²SCAN", "program": "dft", "energy_above_hull_meV_per_atom": 0, "magnetic_order": "antiferromagnetic"}, "notes_on_the_results": {"notes": ["With 2% less and more volume (steps of 0.02 in ln V), and the shape and atoms relaxed, in the same magnetic order, the pressure changes by +2.45 and −2.07 GPa, which is a bulk modulus of 113 GPa. Each 1% of volume changes a by 0.27% and c by 0.46%.", "The integral of the spin density's size, which is 1.40 μB per atom, changes by −0.11% when squeezed and by +0.12% when stretched, so d ln m/d ln V is 0.06."]}, "run_times": {"this_property": ["r²SCAN relaxation in a fixed cell, 7 runs (10 atoms, 588 k-points, spin-polarised, 3 steps): 22 to 28 s each on 16 vCPUs (AMD EPYC), summing to 3.0 min."]}}